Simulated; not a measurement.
{"material": "amorphous SiO₂/largely crystalline HfO₂ with an oxide layer of 75% Ca and 25% Ra", "family": "dipole layers between amorphous silica and largely crystalline hafnia", "design": {"dopant": "Ca", "codopant": "Ra", "share": 25}, "added_cations_1e14_per_cm2": {"Ca": 5.44, "Ra": 1.81}, "method": "Learned potentials made this structure. NEP89 quenched the two films, and PET-MAD relaxed them, and then, with every mass set to 25 u, melted the middle of the stack at 5000 K, held it at 3200 K for 4.5 ps, cooled it to 1400 K in 9 ps and then to 100 K, and relaxed it. r²SCAN at 500 eV (PAW, Γ point, dipole correction) then relaxed it for up to 12 steps, towards 0.12 eV/Å. Atoms tagged 0 stayed where the potentials put them, and those tagged 2 moved as one body. The undoped stacks' and crystalline oxides' values were calculated beforehand in the DFT code, with the same PAW files. A threshold shift is the vacuum step of a blank, which is the same stack with a layer of HfO₂, less this stack's.", "check_against_measurements": "This method missed its check: for six elements, differences between mean shifts were 0.32 V off, where 0.25 was allowed and predicting no change gives 0.44. That supports a large change's direction, and not its size. The other quantities are unchecked. No measured shift was compared for Ca. No measured shift was compared for Ra.", "limits": "There is no silicon channel, gate metal or fixed charge, and the layer was put at the interface by hand. The potentials have no explicit long-range electrostatics. PET-MAD's energies favour large dipoles more than r²SCAN's do, so it probably exaggerates differences between layers. The slab's free faces can set its gap. The melt's height is fixed by an assumed volume for each oxide, which the added thickness mostly repeats.", "note": "This is one small glass. Its step scatters from glass to glass by 0.6 to 1.2 V, depending on the layer, so only the mean of many is a prediction. A state's shares are as the DFT code divides it among the atoms, and another division would give other shares.", "zero_of_the_shifts": "The blank only adds HfO₂ to HfO₂, which should shift nothing, yet its vacuum step lies 0.26 ± 0.05 V from that of the stack with no layer, for an unknown cause. So the zero of these shifts is unsure by about that much, and those from the blank were mostly more negative than the measured ones.", "threshold_shift_of_all_cells_V": {"mean": -1.107, "standard_error": 0.083, "cells": 127, "mean_from_the_stack_with_no_layer": -0.846}, "r2SCAN": {"vacuum_step_hafnia_less_silica_eV": -0.485, "slab_gap_eV": 4.055, "highest_filled_state_shares": {"O": 0.95, "Si": 0.0, "Hf": 0.04, "Ca": 0.0, "Ra": 0.0}, "lowest_empty_state_shares": {"O": 0.6, "Si": 0.02, "Hf": 0.3, "Ca": 0.06, "Ra": 0.02}, "threshold_shift_V": -1.015, "largest_force_left_eV_per_angstrom": 0.101, "dopants": {"Ca": {"effective_coordination_number": 4.68, "oxygen_bond_angstrom": 2.341, "share_of_its_oxygens_on_Si": 0.54, "share_of_its_oxygens_on_Hf": 0.69}, "Ra": {"effective_coordination_number": 7.33, "oxygen_bond_angstrom": 2.821, "share_of_its_oxygens_on_Si": 0.29, "share_of_its_oxygens_on_Hf": 0.93}}, "Si_O_Si_bridges": 41, "oxygens_on_one_Si": 14, "O_O_bonds": 0}, "structure_from_the_learned_potentials": {"cell_angstrom": [10.5, 10.5, 29.0], "elements": "O Si O O O O Si O O O Si O O O Si O O Si O Si O Si O O O Si O Si Si O Si Si O O O O Si O O O O O Si O O O O O Si Si Si Si O O O O O O O O Si O O Si Si Si O O Si O Si O O Hf O Hf Hf Hf Hf O Hf O Hf Hf O O Hf O Hf O Hf O Hf O O Hf O O O Hf O Hf O O O O O O O O O O Hf O O O O O O O O O O O Hf Hf Hf O Hf O O Hf O O O O Hf O Hf O Hf O O O Ca O O O Ca Ca O O Ca Ra Ca Ca O O Ra O", "tags": "0101000010011010010001010111010000100011110111101101010110111110100100111122112212211212121122221111122122211221212221111222122111121211122221211111111111111111", "positions_angstrom": [[2.121, 7.28, 5.274], [6.996, 9.009, 9.787], [10.264, 1.556, 8.009], [4.348, 2.222, 14.006], [2.691, 8.242, 7.764], [8.355, 8.876, 6.829], [4.831, 10.38, 6.158], [0.05, 10.174, 6.049], [2.219, 0.631, 14.184], [6.27, 8.581, 8.397], [0.687, 0.964, 6.786], [0.82, 4.964, 11.635], [1.462, 2.846, 10.033], [10.127, 7.461, 5.646], [0.473, 6.188, 12.645], [0.096, 8.623, 8.061], [5.405, 4.219, 6.424], [4.607, 4.856, 9.957], [1.073, 3.748, 7.614], [0.381, 2.865, 8.769], [3.674, 9.359, 5.58], [8.814, 3.602, 10.802], [3.021, 3.514, 5.751], [7.999, 10.203, 9.85], [0.8, 4.905, 5.291], [8.608, 10.224, 14.525], [7.316, 3.035, 10.479], [3.81, 0.694, 13.952], [0.868, 6.426, 5.858], [4.694, 10.452, 15.11], [1.425, 3.586, 6.039], [3.498, 0.993, 8.381], [4.831, 1.484, 5.684], [4.603, 10.494, 7.751], [4.846, 3.262, 10.395], [6.742, 6.724, 6.667], [9.913, 8.779, 6.599], [4.023, 2.496, 7.983], [3.593, 0.617, 9.97], [7.012, 2.497, 16.056], [9.749, 7.086, 12.057], [8.457, 5.136, 11.205], [6.857, 8.356, 6.911], [5.614, 5.322, 11.203], [0.26, 5.819, 14.198], [9.606, 3.612, 9.399], [4.251, 4.882, 14.113], [1.055, 6.288, 7.477], [3.387, 3.546, 13.86], [8.268, 6.7, 11.512], [1.317, 7.613, 8.367], [1.66, 8.351, 11.25], [0.813, 2.128, 5.636], [1.687, 7.32, 12.585], [2.126, 0.716, 7.528], [4.295, 0.017, 12.539], [3.011, 5.04, 10.166], [6.137, 9.443, 5.915], [7.831, 0.269, 13.204], [1.299, 7.432, 9.96], [4.191, 9.992, 10.977], [9.418, 2.662, 11.944], [7.203, 6.925, 12.711], [5.452, 5.758, 7.038], [6.125, 3.692, 11.336], [3.242, 7.932, 6.246], [4.287, 6.706, 6.431], [5.693, 9.364, 10.816], [4.372, 2.923, 6.44], [5.309, 5.519, 8.644], [2.02, 4.041, 11.034], [7.739, 7.635, 10.327], [7.73, 2.164, 19.296], [6.195, 5.611, 13.854], [2.51, 3.399, 21.704], [4.261, 4.813, 22.19], [5.929, 0.864, 16.443], [9.54, 5.695, 19.096], [4.26, 10.06, 22.204], [6.015, 5.925, 21.91], [5.889, 5.982, 19.517], [9.509, 3.395, 21.708], [0.76, 4.81, 22.19], [2.228, 6.728, 19.794], [5.971, 10.09, 18.036], [2.51, 0.673, 21.908], [9.346, 8.854, 19.621], [4.259, 8.686, 23.676], [9.641, 5.054, 15.746], [7.756, 3.437, 23.663], [4.488, 8.804, 19.027], [9.102, 4.123, 17.72], [9.511, 2.144, 23.292], [2.51, 8.647, 21.72], [4.257, 3.441, 23.661], [0.761, 10.058, 22.204], [8.161, 7.274, 19.194], [6.468, 3.654, 12.905], [0.319, 7.38, 19.592], [0.98, 1.836, 15.388], [2.612, 5.64, 18.272], [7.762, 4.811, 22.194], [0.76, 6.245, 23.721], [9.671, 9.411, 17.732], [4.261, 1.002, 23.72], [6.008, 3.4, 21.706], [6.008, 8.648, 21.72], [10.026, 3.177, 15.273], [7.782, 10.138, 20.107], [0.761, 1.0, 23.722], [0.763, 3.439, 23.661], [1.262, 1.255, 17.263], [2.511, 7.392, 23.3], [2.607, 8.541, 18.534], [7.766, 6.244, 23.724], [9.51, 0.668, 21.913], [6.012, 0.673, 21.91], [6.018, 4.967, 17.812], [7.716, 4.932, 19.987], [9.982, 0.607, 14.658], [0.772, 4.856, 20.036], [9.512, 5.923, 21.906], [9.509, 8.644, 21.719], [4.26, 6.246, 23.72], [7.191, 3.438, 17.835], [7.759, 10.058, 22.206], [6.011, 2.148, 23.291], [7.788, 5.203, 15.048], [1.1, 9.776, 17.733], [5.484, 7.428, 18.038], [9.99, 6.365, 17.174], [2.511, 2.149, 23.29], [4.434, 4.736, 20.117], [2.509, 5.925, 21.905], [1.588, 8.965, 16.053], [0.461, 10.242, 19.918], [6.202, 0.906, 19.643], [7.761, 0.999, 23.726], [9.512, 7.391, 23.3], [0.761, 8.686, 23.676], [6.012, 7.394, 23.301], [7.532, 10.384, 15.752], [7.756, 8.685, 23.677], [5.565, 7.265, 14.711], [2.852, 3.607, 19.244], [0.748, 9.583, 11.668], [5.417, 2.074, 18.105], [2.761, 3.45, 12.349], [0.734, 9.132, 14.028], [9.79, 1.848, 19.908], [2.252, 3.371, 15.004], [4.401, 0.001, 20.111], [8.199, 2.574, 13.927], [7.606, 7.815, 16.593], [9.379, 0.398, 11.318], [6.216, 8.976, 13.226], [4.239, 7.277, 20.232], [3.22, 8.722, 11.016], [3.207, 6.741, 16.006], [9.01, 8.693, 14.427]]}, "structure_after_r2SCAN": {"cell_angstrom": [10.5, 10.5, 29.0], "elements": "O Si O O O O Si O O O Si O O O Si O O Si O Si O Si O O O Si O Si Si O Si Si O O O O Si O O O O O Si O O O O O Si Si Si Si O O O O O O O O Si O O Si Si Si O O Si O Si O O Hf O Hf Hf Hf Hf O Hf O Hf Hf O O Hf O Hf O Hf O Hf O O Hf O O O Hf O Hf O O O O O O O O O O Hf O O O O O O O O O O O Hf Hf Hf O Hf O O Hf O O O O Hf O Hf O Hf O O O Ca O O O Ca Ca O O Ca Ra Ca Ca O O Ra O", "tags": "0101000010011010010001010111010000100011110111101101010110111110100100111122112212211212121122221111122122211221212221111222122111121211122221211111111111111111", "positions_angstrom": [[2.121, 7.28, 5.274], [7.028, 9.102, 9.739], [10.264, 1.556, 8.009], [4.3, 2.116, 14.022], [2.691, 8.242, 7.764], [8.355, 8.876, 6.829], [4.831, 10.38, 6.158], [0.05, 10.174, 6.049], [2.043, 0.683, 13.952], [6.27, 8.581, 8.397], [0.687, 0.964, 6.786], [0.821, 4.943, 11.622], [1.438, 2.805, 10.033], [10.127, 7.461, 5.646], [0.49, 6.184, 12.614], [0.096, 8.623, 8.061], [5.405, 4.219, 6.424], [4.574, 4.837, 9.936], [1.073, 3.748, 7.614], [0.381, 2.865, 8.769], [3.674, 9.359, 5.58], [8.785, 3.67, 10.697], [3.021, 3.514, 5.751], [7.972, 10.341, 9.666], [0.8, 4.905, 5.291], [8.522, 10.139, 14.29], [7.3, 3.12, 10.295], [3.643, 0.63, 13.861], [0.868, 6.426, 5.858], [4.381, 10.306, 15.044], [1.425, 3.586, 6.039], [3.498, 0.993, 8.381], [4.831, 1.484, 5.684], [4.603, 10.494, 7.751], [4.818, 3.234, 10.304], [6.742, 6.724, 6.667], [9.913, 8.779, 6.599], [4.023, 2.496, 7.983], [3.551, 0.606, 9.954], [6.967, 2.344, 15.902], [9.779, 7.083, 12.019], [8.429, 5.207, 11.087], [6.857, 8.356, 6.911], [5.564, 5.27, 11.212], [0.29, 5.817, 14.161], [9.624, 3.689, 9.321], [4.209, 4.794, 14.001], [1.055, 6.288, 7.477], [3.352, 3.454, 13.842], [8.294, 6.775, 11.438], [1.317, 7.613, 8.367], [1.711, 8.319, 11.198], [0.813, 2.128, 5.636], [1.716, 7.311, 12.542], [2.126, 0.716, 7.528], [4.228, -0.022, 12.475], [2.983, 5.003, 10.154], [6.137, 9.443, 5.915], [7.928, 0.189, 12.878], [1.314, 7.376, 9.94], [4.192, 9.967, 10.92], [9.363, 2.691, 11.813], [7.159, 6.982, 12.555], [5.452, 5.758, 7.038], [6.104, 3.618, 11.237], [3.242, 7.932, 6.246], [4.287, 6.706, 6.431], [5.724, 9.428, 10.767], [4.372, 2.923, 6.44], [5.309, 5.519, 8.644], [2.003, 3.995, 11.038], [7.877, 7.785, 10.262], [7.568, 1.953, 19.066], [6.095, 5.59, 13.585], [2.273, 3.212, 21.405], [4.023, 4.626, 21.891], [5.736, 0.791, 16.207], [9.319, 5.545, 18.875], [4.023, 9.873, 21.904], [5.777, 5.738, 21.611], [5.647, 5.841, 19.203], [9.272, 3.208, 21.409], [0.523, 4.624, 21.891], [2.015, 6.558, 19.498], [5.788, 9.97, 17.731], [2.272, 0.486, 21.608], [9.123, 8.678, 19.343], [4.022, 8.499, 23.376], [9.5, 4.998, 15.568], [7.519, 3.251, 23.364], [4.249, 8.648, 18.719], [8.94, 3.99, 17.47], [9.274, 1.957, 22.993], [2.272, 8.46, 21.421], [4.019, 3.254, 23.362], [0.524, 9.872, 21.904], [7.912, 7.109, 18.981], [6.416, 3.495, 12.788], [0.09, 7.2, 19.392], [0.867, 1.796, 15.297], [2.342, 5.502, 17.949], [7.525, 4.624, 21.894], [0.522, 6.058, 23.422], [9.51, 9.32, 17.485], [4.023, 0.815, 23.421], [5.77, 3.214, 21.407], [5.77, 8.461, 21.421], [9.985, 3.156, 15.051], [7.537, 9.925, 19.819], [0.524, 0.814, 23.423], [0.526, 3.252, 23.362], [1.082, 1.288, 17.216], [2.273, 7.205, 23.0], [2.352, 8.382, 18.288], [7.528, 6.058, 23.425], [9.273, 0.481, 21.613], [5.775, 0.486, 21.611], [5.825, 4.821, 17.526], [7.464, 4.716, 19.669], [9.823, 0.577, 14.63], [0.54, 4.652, 19.742], [9.274, 5.736, 21.607], [9.271, 8.457, 21.42], [4.023, 6.059, 23.42], [7.027, 3.31, 17.678], [7.522, 9.871, 21.906], [5.773, 1.962, 22.992], [7.704, 5.17, 14.767], [0.921, 9.75, 17.573], [5.236, 7.277, 17.735], [9.744, 6.292, 17.006], [2.274, 1.962, 22.99], [4.156, 4.609, 19.806], [2.272, 5.738, 21.606], [1.504, 9.104, 15.863], [0.258, 10.074, 19.684], [5.998, 0.738, 19.378], [7.523, 0.813, 23.426], [9.274, 7.204, 23.0], [0.523, 8.499, 23.376], [5.775, 7.207, 23.002], [7.19, 10.235, 15.259], [7.518, 8.498, 23.378], [5.415, 7.193, 14.434], [2.599, 3.452, 18.858], [0.803, 9.574, 11.541], [5.233, 1.969, 17.878], [2.735, 3.344, 12.318], [0.647, 9.143, 13.886], [9.659, 1.736, 19.605], [2.223, 3.299, 14.992], [4.179, -0.169, 19.808], [8.149, 2.468, 13.816], [7.407, 7.733, 16.364], [9.433, 0.431, 11.115], [6.141, 8.982, 13.192], [4.017, 7.145, 19.936], [3.275, 8.653, 10.92], [3.025, 6.691, 15.74], [8.981, 8.627, 14.255]]}, "run_times": ["melt and quench of 2 cells with the learned potential PET-MAD, 64 runs (160 atoms): 3,443 to 6,582 s each on 4 vCPUs (AMD EPYC, Intel Xeon).", "r²SCAN relaxation, 127 runs (160 atoms): 231 to 2,718 s each on 16 vCPUs (AMD EPYC, Intel Xeon).", "HSE06 single point, 4 runs (160 atoms): 812 to 946 s each on 16 vCPUs (Intel Xeon)."]}